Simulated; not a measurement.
{"formula": "C10H24CdCl2N4S2", "space_group": "P-1", "property": "dielectric response", "method": {"name": "r²SCAN perturbation theory for the field, and r²SCAN+rVV10 finite displacements for the vibrations, at 0 K", "program": "dft"}, "notes": ["Harmonic stretches of bonds to H lie several per cent above the real ones.", "Any group that turns in the real crystal, and would add to the static permittivity, is held here in one orientation.", "The indices and the reflectance, at normal incidence, hold well below the gap and above the vibrations, and the polarisability is by Clausius and Mossotti's relation. A single permittivity is a mean over directions, and the single index and the reflectance follow from the mean electronic permittivity. The principal indices are listed lowest first, and the birefringence is their spread.", "Tensors have x along a and y in the plane of a and b, and a Born tensor is that of the atom at its site's listed position, with a row for each direction of the field. An element's sites are numbered in the structure's order.", "The listed frequencies are harmonic, at Γ and transverse, with each degenerate set given once. Stability away from Γ wasn't calculated.", "The remaining notes are on the crystal's structure and ground state.", "The gap in r²SCAN+rVV10 is typically 20 to 30% too narrow, by our tests."], "caution": "Some of these results are doubtful; see the notes after them.", "structure": {"cell": {"a": 5.901, "b": 8.599, "c": 9.826, "alpha": 107.09, "beta": 105.01, "gamma": 101.02}, "sites": [["N", "2i", 0.3918, 0.6754, 0.1653], ["N", "2i", 0.3901, 0.0439, 0.1572], ["H", "2i", 0.1482, 0.5533, 0.3294], ["H", "2i", 0.1703, 0.1199, 0.6348], ["H", "2i", 0.1872, 0.7744, 0.3773], ["H", "2i", 0.253, 0.4455, 0.7252], ["H", "2i", 0.2403, 0.1131, 0.4686], ["H", "2i", 0.2831, 0.5526, 0.1001], ["H", "2i", 0.292, 0.4288, 0.55], ["H", "2i", 0.2874, 0.7561, 0.1518], ["H", "2i", 0.3495, 0.698, 0.509], ["H", "2i", 0.4037, 0.0311, 0.5962], ["H", "2i", 0.4663, 0.2997, 0.8763], ["H", "2i", 0.4759, 0.4283, 0.2789], ["Cd", "1a", 0, 0, 0], ["C", "2i", 0.2812, 0.679, 0.3893], ["C", "2i", 0.3186, 0.1313, 0.5877], ["C", "2i", 0.3875, 0.4471, 0.6671], ["C", "2i", 0.3999, 0.8919, 0.8137], ["C", "2i", 0.5059, 0.3054, 0.6705], ["S", "2i", 0.1078, 0.8014, 0.7656], ["Cl", "2i", 0.1496, 0.28, 0.9471]], "relaxed_in": "r²SCAN+rVV10", "starting_structure": "a measured one from the Crystallography Open Database"}, "values": {"static_permittivity": 4.76, "electronic_permittivity": 2.72, "ionic_permittivity": 2.04, "refractive_index": 1.65, "principal_refractive_indices": [1.574, 1.603, 1.761], "birefringence": 0.187, "reflectance_below_the_gap": 0.06, "electronic_polarisability_Å3_per_formula_unit": 38.3, "static_permittivity_tensor": [[5.67, 1.05, -0.14], [1.05, 4.95, 0.29], [-0.14, 0.29, 3.66]], "electronic_permittivity_tensor": [[3.03, 0.18, 0.05], [0.18, 2.59, 0.06], [0.05, 0.06, 2.53]], "born_charges_e": [{"site": "N1", "mean": -0.77, "tensor": [[-0.87, -0.13, 0.06], [-0.11, -0.68, -0.08], [0.03, -0.04, -0.76]]}, {"site": "N2", "mean": -1.36, "tensor": [[-2.48, -0.63, -0.61], [-0.54, -0.87, -0.11], [-0.4, -0.07, -0.74]]}, {"site": "H1", "mean": 0.03, "tensor": [[0.04, -0.06, -0.02], [-0.03, 0.03, -0.08], [0.01, -0.06, 0.03]]}, {"site": "H2", "mean": 0.03, "tensor": [[-0.09, -0.07, 0.09], [-0.08, 0.06, -0.01], [0.07, -0.04, 0.1]]}, {"site": "H3", "mean": 0.01, "tensor": [[-0.02, 0.12, 0], [0.07, -0.08, 0.04], [0.03, 0.03, 0.14]]}, {"site": "H4", "mean": 0.03, "tensor": [[-0.05, -0.01, 0.11], [0.01, 0.09, 0], [0.09, 0.03, 0.05]]}, {"site": "H5", "mean": 0.06, "tensor": [[0.17, -0.04, 0], [-0.02, 0.06, 0], [0.04, 0.05, -0.07]]}, {"site": "H6", "mean": 0.49, "tensor": [[0.26, 0.03, 0.05], [0.02, 0.75, 0.43], [0.05, 0.42, 0.46]]}, {"site": "H7", "mean": 0.04, "tensor": [[0.11, 0.04, -0.03], [0.03, 0.1, 0.06], [0, 0.02, -0.08]]}, {"site": "H8", "mean": 0.44, "tensor": [[0.64, 0.01, 0.15], [-0.1, 0.45, -0.05], [0.17, -0.06, 0.23]]}, {"site": "H9", "mean": 0.03, "tensor": [[0.06, -0.03, -0.03], [-0.01, 0.12, 0.05], [-0.09, 0.05, -0.07]]}, {"site": "H10", "mean": 0.02, "tensor": [[-0.02, 0.07, -0.09], [0.1, -0.05, -0.02], [-0.05, -0.04, 0.13]]}, {"site": "H11", "mean": 0.51, "tensor": [[0.94, 0.24, -0.27], [0.28, 0.31, -0.08], [-0.35, -0.08, 0.28]]}, {"site": "H12", "mean": 0.01, "tensor": [[0.02, -0.06, -0.04], [-0.11, -0.08, -0.07], [-0.06, -0.05, 0.09]]}, {"site": "Cd", "mean": 2.56, "tensor": [[3.3, -0.2, -0.08], [0.33, 2.4, -0.03], [0, -0.07, 1.99]]}, {"site": "C1", "mean": -0.05, "tensor": [[-0.07, -0.01, 0.02], [-0.02, -0.03, 0.03], [0.1, 0.02, -0.05]]}, {"site": "C2", "mean": -0.08, "tensor": [[-0.06, 0, 0.03], [-0.02, -0.09, 0.02], [-0.07, -0.04, -0.11]]}, {"site": "C3", "mean": -0.06, "tensor": [[-0.06, 0.05, 0.02], [0.08, -0.08, 0.02], [-0.04, 0.05, -0.05]]}, {"site": "C4", "mean": 0.86, "tensor": [[2.37, 1.14, 0.68], [0.81, 0.24, 0.22], [0.43, 0.19, -0.03]]}, {"site": "C5", "mean": 0.56, "tensor": [[0.41, 0.04, -0.05], [-0.01, 0.4, -0.15], [0.03, -0.13, 0.86]]}, {"site": "S", "mean": -0.84, "tensor": [[-1.63, -0.42, -0.12], [-0.33, -0.41, -0.17], [-0.12, -0.2, -0.47]]}, {"site": "Cl", "mean": -1.24, "tensor": [[-1.33, -0.18, 0.09], [-0.21, -1.47, -0.02], [0.13, -0.03, -0.94]]}], "infrared_active_frequencies_cm-1": [54, 58, 76, 83, 98, 98, 108, 113, 124, 146, 174, 183, 201, 220, 254, 299, 312, 321, 351, 366, 427, 445, 457, 479, 485, 740, 813, 885, 944, 946, 972, 990, 997, 1107, 1114, 1224, 1312, 1318, 1389, 1391, 1415, 1461, 1471, 1476, 1485, 1491, 1504, 1527, 1605, 1646, 2107, 3024, 3026, 3031, 3103, 3106, 3108, 3118, 3120, 3124, 3135, 3227, 3361], "permittivity_that_each_adds": [0.04, 0.02, 0.03, 0.07, 0.25, 0.07, 0.21, 0.22, 0.31, 0.13, 0.23, 0.04, 0.15, 0.1, 0.01, 0.04, 0.01, 0.03, 0.01, 0.0, 0.0, 0.01, 0.0, 0.0, 0.0, 0.0, 0.0, 0.0, 0.0, 0.0, 0.0, 0.0, 0.0, 0.0, 0.0, 0.0, 0.0, 0.0, 0.0, 0.0, 0.0, 0.0, 0.0, 0.0, 0.0, 0.0, 0.0, 0.0, 0.0, 0.0, 0.02, 0.0, 0.0, 0.0, 0.0, 0.0, 0.0, 0.0, 0.0, 0.0, 0.01, 0.01, 0.0], "other_optical_frequencies_cm-1": [49, 63, 73, 81, 91, 100, 109, 124, 132, 145, 147, 157, 186, 222, 248, 307, 322, 326, 359, 368, 430, 446, 451, 483, 490, 743, 815, 885, 940, 950, 973, 990, 992, 1105, 1112, 1231, 1312, 1318, 1388, 1396, 1421, 1459, 1474, 1477, 1490, 1494, 1509, 1527, 1602, 1661, 2099, 3024, 3026, 3031, 3104, 3106, 3107, 3116, 3122, 3129, 3134, 3212, 3359], "highest_polar_longitudinal_frequency_cm-1": 3368}, "ground_state": {"method": "r²SCAN+rVV10", "program": "dft", "energy_above_hull_meV_per_atom": 109, "magnetic_order": "none"}, "notes_on_the_results": {"notes": ["Of the 2.04 that the ions add to the mean permittivity, 0.31 comes from the vibration at 124 cm⁻¹ (kinetic energy 29% N, 29% Cd, 18% C and 12% Cl), 0.25 from that at 98 cm⁻¹ (51% C, 21% H, 10% Cd and 10% N) and 0.23 from that at 174 cm⁻¹ (40% Cl, 20% C, 17% N and 14% H). The polar vibrations' mean frequency, weighted by what each adds and taken over inverse squares, is 127 cm⁻¹. That leaves out those under 83 cm⁻¹, which together add only 0.09.", "The lowest optical vibration's kinetic energy is 49% C, 18% Cl, 13% H and 12% S, and the highest one's 93% H.", "The lowest vibration at Γ, at 49 cm⁻¹, is too near zero to tell whether the crystal would distort.", "The structure's symmetry forbids piezoelectricity.", "The remaining notes are on the crystal's structure and ground state.", "Its volume ends 5% smaller than in the measured structure from which it began. The calculation leaves out thermal and zero-point expansion."], "on_the_method": {"known_error": "In our tests against measurements, in r²SCAN, electronic permittivities of main-group and closed-shell compounds were typically 4% too high (65 crystals), and static ones under 20 were 4% off (85, mostly measured at room temperature), but no tested crystal was molecular or hydrogen-bonded."}}, "run_times": {"this_property": ["r²SCAN+rVV10 finite-difference Γ-point phonons with their ground state (43 atoms, 36 k-points): 31 min on 16 vCPUs (Intel Xeon).", "r²SCAN DFPT permittivity and Born charges with their ground state (43 atoms, 36 k-points, further k-points of its own for the field's response): 38 s on 16 vCPUs (Intel Xeon).", "Together these used 8.4 vCPU-hours."]}}